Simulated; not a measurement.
{"formula": "ZrCoP", "space_group": "Pnma", "property": "Seebeck coefficient against doping and temperature", "of": {"carriers": "electrons"}, "method": {"name": "Boltzmann equation at a constant relaxation time, on HSE06's bands with spin–orbit coupling, as our own script fitted them to its levels and r²SCAN's", "program": "The DFT code and BoltzTraP2 26.3.1", "known_error": "In our tests on five undoped semimetals at 300 K, it had the wrong sign in two, and missed the measured coefficients by 8 to 79 μV/K, while it gave another, Fe₂VAl, a false gap of about 1 eV. In later tests with the DFT code on ScAs and WSi₂, whose bands overlap by over 1 eV, it had the right signs, and missed their small coefficients by up to 7 μV/K. Our only test on a doped crystal whose bands overlap by over 0.1 eV in r²SCAN was Cu₃SbSe₄, which is really a semiconductor, and there it missed measured coefficients by up to 370 μV/K."}, "notes": ["BoltzTraP2 interpolated the bands from 683 k-points that symmetry leaves distinct, and misses further points near the edges by about 3 meV.", "Each mass is that of one parabolic band with as many electrons and the same conductivity or Seebeck coefficient. Those are of the electrons alone, and count the undoped crystal's own among them.", "The values without an axis are for grains of all orientations side by side.", "While one sign of carrier conducts, the coefficient depends on how the relaxation time changes with energy, and not on its length. The second set of values has scattering in proportion to the density of states, which in doped crystals missed measurements by more, nearly always falling short, and sometimes had the wrong sign. Among undoped semimetals it had the measured sign in CoSi, NbP, NbAs, TaAs and ScAs, but on r²SCAN's bands not in Fe₂VAl.", "Doping only moves the Fermi level in the static crystal's bands, which is crude at 10²¹ per cm³. Phonon drag and polarons are left out, and whether the crystal can be so doped or so heated isn't calculated."], "caution": "Some of these results are doubtful; see the notes after them.", "values": {"net_doping_per_cm3": [1e+18, 1e+19, 1e+20, 1e+21], "seebeck_coefficient_microvolt_per_K": {"300 K": [-19, -20, -26, -26], "600 K": [-25, -26, -33, -47], "900 K": [-29, -30, -35, -59]}, "seebeck_coefficient_with_scattering_by_density_of_states_microvolt_per_K": {"300 K": [-25, -24, -17, -9], "600 K": [-46, -46, -43, -16], "900 K": [-50, -50, -47, -20]}, "seebeck_coefficient_by_axis_microvolt_per_K": {"a": {"300 K": [29, 29, 29, -36], "600 K": [46, 45, 40, -47], "900 K": [36, 35, 29, -48]}, "b": {"300 K": [-20, -21, -28, -28], "600 K": [-28, -29, -37, -49], "900 K": [-32, -33, -38, -60]}, "c": {"300 K": [-62, -63, -62, -21], "600 K": [-64, -64, -67, -45], "900 K": [-58, -58, -61, -61]}}, "conductivity_over_relaxation_time_1e18_per_ohm_m_s": {"300 K": [21, 21, 22, 49], "600 K": [26, 26, 27, 48], "900 K": [34, 34, 34, 48]}, "conductivity_over_relaxation_time_by_axis_1e18_per_ohm_m_s": {"a": {"300 K": [16, 16, 14, 15], "600 K": [16, 15, 15, 16], "900 K": [17, 17, 17, 18]}, "b": {"300 K": [30, 30, 32, 76], "600 K": [39, 39, 40, 75], "900 K": [50, 50, 51, 74]}, "c": {"300 K": [17, 17, 21, 56], "600 K": [25, 25, 27, 55], "900 K": [33, 34, 35, 53]}}, "undoped_seebeck_coefficient_microvolt_per_K": {"300 K": -19, "600 K": -25, "900 K": -29}, "undoped_seebeck_coefficient_with_scattering_by_density_of_states_microvolt_per_K": {"300 K": -25, "600 K": -46, "900 K": -50}, "undoped_seebeck_coefficient_by_axis_microvolt_per_K": {"a": {"300 K": 29, "600 K": 46, "900 K": 36}, "b": {"300 K": -20, "600 K": -28, "900 K": -32}, "c": {"300 K": -62, "600 K": -64, "900 K": -58}}, "undoped_conductivity_over_relaxation_time_1e18_per_ohm_m_s": {"300 K": 21, "600 K": 26, "900 K": 34}, "undoped_conductivity_over_relaxation_time_by_axis_1e18_per_ohm_m_s": {"a": {"300 K": 16, "600 K": 16, "900 K": 17}, "b": {"300 K": 30, "600 K": 39, "900 K": 50}, "c": {"300 K": 17, "600 K": 25, "900 K": 33}}, "undoped_carriers_of_each_sign_per_cm3": {"300 K": 1.3e+20, "600 K": 2.6e+20, "900 K": 4.4e+20}, "fermi_level_above_the_conduction_band_bottom_eV": {"300 K": [0.11, 0.12, 0.14, 0.33], "600 K": [0.14, 0.14, 0.16, 0.32], "900 K": [0.17, 0.17, 0.18, 0.31]}, "conductivity_mass_in_electron_masses": {"300 K": [0.33, 0.33, 0.36, 0.58], "600 K": [0.43, 0.43, 0.44, 0.6], "900 K": [0.53, 0.53, 0.54, 0.67]}, "seebeck_mass_in_electron_masses": {"300 K": [0.86, 0.86, 0.9, 0.91], "600 K": [0.92, 0.92, 0.92, 0.93], "900 K": [0.95, 0.95, 0.95, 0.97]}, "highest_power_factor_over_relaxation_time_1e10_W_per_m_K2_s": {"300 K": 3.4, "600 K": 11, "900 K": 17}, "doping_at_that_power_factor_per_cm3": {"300 K": 7e+20, "600 K": 9e+20, "900 K": 1e+21}, "seebeck_coefficient_at_that_power_factor_microvolt_per_K": {"300 K": -29, "600 K": -48, "900 K": -59}, "overlap_of_these_bands_eV": 0.29}, "structure": {"cell": {"a": 6.317, "b": 3.685, "c": 7.109}, "sites": [["Zr", "4c", 0.0174, 0.25, 0.1843], ["Co", "4c", 0.137, 0.25, 0.5605], ["P", "4c", 0.276, 0.25, 0.8889]], "relaxed_in": "r²SCAN", "starting_structure": "a calculated one from the Materials Project"}, "ground_state": {"method": "r²SCAN", "program": "dft", "energy_above_hull_meV_per_atom": 0, "magnetic_order": "none"}, "notes_on_the_results": {"notes": ["The bands are r²SCAN's, corrected by a fit to HSE06's own levels at 54 k-points. Near the edges the fit misses a point that is left out of it by about 19 meV, on average.", "The bands have an overlap of 0.29 eV, against an overlap of 0.25 eV in r²SCAN with spin–orbit coupling. A narrow gap or an overlap can change much with the method, and these results with it.", "Within 0.3 eV of their bottom, the conduction bands have minima at a point near k = (0.37, 0, 0.43) (4 valleys). Here k is in the reciprocal axes of the conventional cell. Valleys with a barrier of under 15 meV between them count as one.", "If the real crystal has a gap, even HSE06 may leave it too narrow or closed, since the structure was relaxed without one, which can move the bonds that set it.", "The undoped crystal's own electrons and holes change the coefficient by 10 μV/K or more up to 10²⁰ per cm³ at 300 K, up to 10²⁰ at 600 K and up to 10²¹ at 900 K, and the second set's often at heavier doping and lower temperature too. Those values hang on the overlap, and on giving electrons and holes the same relaxation time.", "The undoped values hang on the overlap, and the coefficient above all on the assumption that electrons and holes have the same relaxation time.", "The highest power factor is sought among the dopings of 10¹⁷ to 10²¹ per cm³ that give the coefficient the carriers' own sign, and leave the Fermi level within 0.5 eV of the overlap. At 900 K it is still rising at one of those limits. At 300, 600 and 900 K its coefficient is under 100 μV/K in size, so the carriers' own conduction of heat would leave a poor thermoelectric."]}, "run_times": {"this_property": ["r²SCAN+SOC single point with band energies, 13 runs (12 atoms, 320 k-points): from 19 s (bands at 9 k-points) to 53 s (bands at 95 k-points) on 16 vCPUs (AMD EPYC), summing to 7.9 min.", "Gaussian-process model of a hybrid's correction to the bands, 4 runs: 2 to 3 s each on 4 vCPUs (Intel Xeon), summing to 11 s.", "HSE06+SOC single point with band energies, 4 runs (12 atoms, 45 k-points, light settings): from 8.2 min (bands at 9 k-points) to 17 min (bands at 12 k-points) on 16 vCPUs (AMD EPYC), summing to 45 min.", "BoltzTraP2, band interpolation and Boltzmann transport (12 atoms, 12 bands, 683 irreducible k-points): 23 s on 4 vCPUs (Intel Xeon).", "BoltzTraP2, band interpolation and search for valleys (12 atoms, 12 bands, 683 irreducible k-points): 19 s on 4 vCPUs (Intel Xeon).", "Together these used 14 vCPU-hours."]}}